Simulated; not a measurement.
{"formula": "Sn2SiSe4", "space_group": "P2_1/m", "property": "band gap", "method": {"name": "HSE06, without phonons or spin–orbit coupling, but for the values that name the coupling", "program": "dft", "known_error": "In our tests on 150 semiconductors to which it gave 1 to 4 eV, HSE06 missed the measured gap by 0.3 eV on average, and was up to about 1 eV too narrow in ionic ones."}, "notes": ["HSE06's band edges were sought on its k-mesh, at points where the ground state's bands lie at or near their edges, and where its own levels pointed to a narrower gap. So a place that symmetry doesn't fix is usually taken from those bands, and is only rough.", "The change that spin–orbit coupling makes to the gap is from HSE06 made self-consistent with it.", "Coordinates of k are in the reciprocal axes of the conventional cell."], "structure": {"cell": {"a": 6.848, "b": 6.784, "c": 8.562, "beta": 107.53}, "sites": [["Sn", "2e", 0.2137, 0.25, 0.4345], ["Sn", "2e", 0.2822, 0.25, 0.9388], ["Si", "2e", 0.6984, 0.25, 0.2866], ["Se", "2e", 0.8733, 0.25, 0.5577], ["Se", "2e", 0.9237, 0.25, 0.139], ["Se", "4f", 0.4752, 0.5049, 0.2152]], "relaxed_in": "r²SCAN+rVV10", "starting_structure": "a calculated one from the Alexandria database"}, "values": {"band_gap_eV": 1.33, "gap_type": "indirect", "valence_top_at": "near k = (0.5, 0.1, 0)", "conduction_bottom_at": "near k = (0.24, 0, −0.27)", "least_direct_gap_eV": 1.62, "least_direct_gap_at": "near k = (0.23, 0, −0.25)", "band_gap_with_spin_orbit_eV": 1.29, "least_direct_gap_with_spin_orbit_eV": 1.59}, "ground_state": {"method": "r²SCAN+rVV10", "program": "dft", "energy_above_hull_meV_per_atom": 43, "band_gap_eV": 1.05, "band_gap_with_spin_orbit_eV": 1.01, "magnetic_order": "none"}, "notes_on_the_results": {"notes": ["The remaining notes are on the crystal's structure and ground state.", "Another structure of this formula, one built by analogy with a form of Pb₂SiSe₄, in space group P2_1/c, lies 39 meV per atom below the crystal."]}, "run_times": {"this_property": ["HSE06 single point with band energies, 2 runs (14 atoms): 17 s (12 k-points, bands at 3 k-points) and 54 s (40 k-points, bands at 8 k-points) on 16 vCPUs (AMD EPYC).", "HSE06+SOC single point with band energies (14 atoms, 12 k-points, bands at 3 k-points): 72 s on 32 vCPUs (AMD EPYC).", "Together these used 57 vCPU-minutes."]}}